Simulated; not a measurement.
{"formula": "Co2PdPtSi2", "space_group": "P4mm", "property": "magnetocrystalline anisotropy and orbital moments", "method": {"name": "r²SCAN with spin–orbit coupling, in the projected form, by second variation, summed by tetrahedra, without the spins' canting", "program": "dft", "known_error": "On 20 ferromagnetic metals in our tests, given their measured structures and orders, it had the measured easy direction for 16 and the anisotropy constant within a factor of two for 10, but another order can reverse its sign. r²SCAN has no unique form for spins that can tilt. On 60 random magnets with small cells, in the DFT code but with smearing, older PAW data and coarser k-meshes, the spin–orbit part in its multicollinear form, which we trust less, differed from the projected form's by a median of 21%, and had the other sign for 6."}, "notes": ["The anisotropy is for 0 K, and includes the dipolar energy. We haven't tested the orbital moments against measurements.", "The remaining notes are on the crystal's structure and ground state.", "r²SCAN puts the magnetic metals Cr, Fe and Co too low in energy beside many of their compounds, so one that has been made can seem unstable, most of all where that element is among its competing phases."], "caution": "Some of these results are doubtful; see the notes after them.", "structure": {"cell": {"a": 3.552, "c": 5.963}, "sites": [["Co", "2c", 0.5, 0, 0], ["Pd", "1a", 0, 0, 0.3694], ["Pt", "1b", 0.5, 0.5, 0.6348], ["Si", "1a", 0, 0, 0.7665], ["Si", "1b", 0.5, 0.5, 0.2343]], "relaxed_in": "r²SCAN", "starting_structure": "a calculated one from the Open Quantum Materials Database"}, "values": {"anisotropy_constant_MJ_per_m3": -0.11, "anisotropy_energy_meV_per_magnetic_atom": -0.025, "easy_plane_at_right_angles_to": "c", "direction_is_clear_of_the_k_point_error": false, "spin_magnetisation_T": 0.07, "orbital_moments_μB": {"spins along c": {"Co": 0.013, "Pd": 0.0}, "spins along a": {"Co": 0.025, "Pd": 0.002}}}, "ground_state": {"method": "r²SCAN", "program": "dft", "energy_above_hull_meV_per_atom": 74, "magnetic_order": "ferromagnetic", "kind_of_order_is_decided_in_this_method": false}, "notes_on_the_results": {"notes": ["Spin–orbit coupling is added to the collinear state by second variation. In r²SCAN the spin moments within atomic spheres are Co 0.25 μB.", "The spins come out lying in the plane at right angles to c. Along c they cost 0.0251 meV per magnetic atom more, so K = −0.107 MJ/m³, to within about 0.103 from the k-points and how they are summed. K is too near its error, so which direction is easier isn't settled.", "In meV per magnetic atom, the energy along a less that along c is made of −0.0141 from spin–orbit coupling in second variation with smearing, −0.0102 from removing the smearing and −0.0007 from the dipolar fields between the atoms (without a sample's shape). Half the change in each element's spin–orbit energy is Co −0.0441, Pd −0.0032, Pt +0.0320, Si +0.0003. That splits what two elements cause together equally between them, and would add up to the first part if second order were exact. The shares leave out what removing the smearing adds, so they are at best a rough guide to which element causes the anisotropy.", "Orbital moments are means over a site's atoms, projected on orthogonalised (Löwdin) atomic orbitals, in second variation, and positive where parallel to the atom's spin.", "The anisotropy field 2|K|/M would be 3.68 T, but no field, magnetic hardness or energy product is given as a value, since K's sign isn't settled.", "The elements' parts nearly cancel, so second variation may be far off a self-consistent result.", "The dipolar part is summed over the spin density of the run without spin–orbit coupling. It leaves out each atom's field on itself, taking an atom to be all the points that lie nearest to it.", "In its projected form, r²SCAN sees the spin density only along the direction that is being tested, so a tilt of the spins away from that direction has no exchange field. Symmetry lets the spins cant when they lie along some of these directions. The projected form leaves out the energy of that canting, which can exceed the whole anisotropy, and reverse its sign.", "The finest k-mesh has 13,824 points. The directions' energies are summed on it by tetrahedra, which have no smearing but converge more slowly with the k-mesh. The density, the spin and orbital moments and the elements' shares have a Gaussian smearing of 0.1 eV. The PAW data and the cutoff, of 627 eV, are the defaults of the DFT code.", "The remaining notes are on the crystal's structure and ground state.", "The magnetic order is undecided, since the lowest states are too close to rank with confidence. DFT often gives a metal weak moments that the real one lacks, so this one's may not be real."]}, "run_times": {"this_property": ["r²SCAN single point (6 atoms, 512 k-points, spin-polarised): 52 s on 4 vCPUs (Intel Xeon).", "NumPy and SciPy, dipolar sum over the spin density: 5 s on 4 vCPUs (Intel Xeon).", "r²SCAN single point with force-theorem magnetic anisotropy, continued from the converged state, 2 runs (6 atoms, 512 k-points, spin-polarised): 5.0 min (4,096-point k-mesh for the non-self-consistent bands) and 11 min (13,824-point k-mesh for the non-self-consistent bands) on 4 vCPUs (Intel Xeon).", "Together these used 67 vCPU-minutes."]}}